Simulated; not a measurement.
{"formula": "LaScP", "space_group": "I4/mmm", "property": "relaxed structure and formation energy", "method": {"name": "r²SCAN", "program": "dft", "known_error": "On compounds other than oxides and halides in our tests, it missed measured formation enthalpies by 0.06 eV per atom and volumes by 1.6% on average. Its competing phases and elements may have used any of our builds. Put on one zero, their energies agreed within 0.13 meV per atom in nine of ten, but about one magnetic run in fifty ended in another state."}, "notes": ["A learned potential took the relaxation's first steps, and DFT finished it. No distortion of lower symmetry was looked for, except any that an order of spins or orbitals brings, so the crystal may be unstable against one.", "The hull is built from a list of measured and predicted phases of these elements, in the same method. Most of those were relaxed by a learned potential and then loosely by DFT, which in a few left the potential's cell as it was.", "In our tests the cohesive energies of 22 transition metals missed by 0.4 eV per atom on average, and a compound carries its elements' errors in proportion.", "The states at the Fermi level are averaged over about 0.1 eV.", "Our list of phases has no other structure of this formula, so none was compared."], "caution": "Some of these results are doubtful; see the notes after them.", "structure": {"cell": {"a": 4.212, "c": 16.071}, "sites": [["La", "4e", 0, 0, 0.1765], ["Sc", "4c", 0, 0.5, 0], ["P", "4e", 0, 0, 0.3845]], "relaxed_in": "r²SCAN", "before_relaxation": {"source": "a guess, made by putting other elements into another crystal's structure, and relaxing or resizing it with learned potentials", "space_group": "I4/mmm", "cell": {"a": 4.223, "c": 15.697}, "sites": [["La", "4e", 0, 0, 0.1758], ["Sc", "4c", 0, 0.5, 0], ["P", "4e", 0, 0, 0.383]]}}, "values": {"formation_energy_eV_per_atom": -1.182, "energy_above_hull_meV_per_atom": 39, "cohesive_energy_eV_per_atom": 4.96, "band_gap_eV": 0.0, "states_at_fermi_level_per_eV_per_atom": 0.82, "unenhanced_sommerfeld_coefficient_mJ_per_K2_per_mol_of_atoms": 1.92, "density_g_per_cm3": 5.0, "volume_Å3_per_atom": 23.76, "magnetic_order": "antiferromagnetic", "kind_of_order_is_decided_in_this_method": false, "net_moment_μB_per_formula_unit": 0.0, "dimensions_of_bonding": 3, "is_polar": false, "nearest_neighbours_Å": {"Sc–P": 2.81, "La–P": 3.14}, "neighbours": {"La": "5 P (4 at 3.14 and 1 at 3.34 Å), 4 Sc at 3.53 Å and 4 La at 3.80 Å", "Sc": "4 P at 2.81 Å, 4 Sc at 2.98 Å and 4 La at 3.53 Å", "P": "4 Sc at 2.81 Å and 5 La (4 at 3.14 and 1 at 3.34 Å)"}, "lowest_mixture_of_other_formulas": [{"formula": "La6P5", "space_group": "C2/m", "share_of_atoms": 0.611, "formation_energy_eV_per_atom": -1.673, "structure_is_from": "Alexandria"}, {"formula": "Sc3P", "space_group": "Pnma", "share_of_atoms": 0.222, "formation_energy_eV_per_atom": -0.893, "structure_is_from": "the Materials Project"}, {"formula": "Sc", "share_of_atoms": 0.167}], "energy_above_that_mixture_meV_per_atom": 39}, "notes_on_the_results": {"notes": ["Through its 5 P, La shares edges with 8 La and 4 Sc, and corners with 4 La (La–P–La 144°) and 12 Sc. Through its 4 P, Sc shares edges with 4 La and 6 Sc, and corners with 12 La.", "The formation energy is relative to double hcp La, hcp Sc (ferromagnetic in r²SCAN, unlike the real metal; the moments lower that metal by about 40 meV per Sc atom) and black P (measured enthalpies usually start from red P or else from white P, which lies higher).", "The relaxed crystal is itself among the listed phases, one built by analogy with a form of LaScSb.", "The magnetic order is undecided, since the lowest states are too close to rank with confidence. DFT often gives a metal weak moments that the real one lacks, so this one's may not be real.", "In its magnetic order, a distortion strains the crystal by up to 0.4% and shifts atoms by up to 0.02 Å, which is averaged out in the structure that is given."]}, "run_times": {"relaxation_and_ground_state": ["The learned potential PET-MAD, first guess at the structure, which DFT may not use (6 atoms): 10 s on 4 vCPUs (Intel Xeon).", "r²SCAN single point, 8 runs: from 9 s (6 atoms, 64 k-points, spin-polarised) to 54 s (6 atoms, 800 k-points, spin-polarised) on 4 vCPUs (AMD EPYC), summing to 2.9 min.", "r²SCAN single point, 8 runs (spin-polarised): from 9 s (12 atoms, 144 k-points, light settings) to 53 s (24 atoms, 288 k-points) on 16 vCPUs (AMD EPYC), summing to 3.2 min.", "r²SCAN relaxation, 4 runs (spin-polarised): from 17 s (6 atoms, 400 k-points, 5 steps) to 50 s (24 atoms, 80 k-points, 6 steps) on 16 vCPUs (AMD EPYC), summing to 1.9 min.", "r²SCAN single point (6 atoms, 243 k-points, spin-polarised, light settings): 51 s on 4 vCPUs (AMD EPYC).", "r²SCAN single point with band energies (24 atoms, 288 k-points, bands at 97 k-points, spin-polarised): 1.8 min on 16 vCPUs (AMD EPYC).", "Together these used 2.1 vCPU-hours."]}}